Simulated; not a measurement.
{"formula": "Ti2Co3Ni3", "space_group": "Pmmm", "property": "orbital make-up of the electronic states", "method": {"name": "r²SCAN, with Löwdin's projections of the states", "program": "our DFT code", "known_error": "In our tests on 61 crystals, our DFT code and VASP agreed within 0.05 eV on a centre and 1 point on a share nine times in ten, but another choice of orbitals often changes a share by 10 to 60% of itself, and typically moves a centre by 0.1 eV, or by 0.3 for an early metal's d and 0.7 for a metal's p."}, "notes": ["Our DFT code projects the states on free atoms' orbitals, made orthogonal by Löwdin's method, and our own script averages over energy, so counts and shares are approximate.", "A shell's centre is the mean energy of the middle 80% of its filled states, over all its element's atoms, and its marks are the means around their 10% and 90% points. Its count includes its share of the bonds, so a formally empty shell has one too.", "Energies are from the Fermi level, and states are counted down to −12 eV, or −17 for Ti 3d. A shell may have gaps between its marks, so its centre is a mean and needn't be a level. Weight in a distant band can pull a mark far out, and the centre too.", "Densities of states are of both spins, and are converged to about 5%, except beside narrow peaks and in dips. Those at the Fermi level are averaged over about 0.1 eV, so beside a steep edge they take in its tail.", "The rest of the states lies in shells that aren't named, such as most elements' outer s, or in no orbital, as between the atoms. Most metals' empty p shells aren't projected on, so their neighbours' counts and shares take in part of that weight.", "The remaining notes are on the crystal's structure and ground state.", "r²SCAN puts the magnetic metals Cr, Fe and Co too low in energy beside many of their compounds, so one that has been made can seem unstable, most of all where that element is among its competing phases.", "r²SCAN can give a metal moments that are too large, or that the real one lacks, and can choose the wrong order."], "structure": {"cell": {"a": 3.59, "b": 3.535, "c": 7.217}, "sites": [["Ti", "2q", 0, 0, 0.2467], ["Co", "1b", 0.5, 0, 0], ["Co", "2t", 0.5, 0.5, 0.2478], ["Ni", "1d", 0.5, 0, 0.5], ["Ni", "1e", 0, 0.5, 0], ["Ni", "1g", 0, 0.5, 0.5]], "relaxed_in": "r²SCAN", "starting_structure": "a calculated one from the Alexandria database"}, "values": {"filled_shells": {"Ti 3d": {"electrons_per_atom": 3.0, "centre_eV": -2.71, "lower_mark_eV": -4.7, "upper_mark_eV": -0.8}, "Co 3d": {"electrons_per_atom": 7.8, "centre_eV": -2.24, "lower_mark_eV": -4.1, "upper_mark_eV": -0.7}, "Ni 3d": {"electrons_per_atom": 8.8, "centre_eV": -2.32, "lower_mark_eV": -3.9, "upper_mark_eV": -1.0}}, "states_at_the_fermi_level_per_eV_per_atom": 0.32, "mean_states_per_eV_per_atom_in_ranges_from_the_fermi_level": {"−1.5 to 0 eV": 1.35, "−0.3 to 0 eV": 0.44, "0 to 0.3 eV": 0.29, "0 to 1.5 eV": 0.92}, "shares_at_the_fermi_level_percent": {"Co 3d": 57, "Ni 3d": 19, "Ti 3d": 12, "the rest": 13}, "states_at_the_fermi_level_per_eV_per_atom_of_its_element": {"Ti 3d": 0.15, "Co 3d": 0.48, "Ni 3d": 0.16}}, "ground_state": {"method": "r²SCAN", "program": "our DFT code", "energy_above_hull_meV_per_atom": 22, "magnetic_order": "ferromagnetic"}, "notes_on_the_results": {"notes": ["Within 1.5 eV of the Fermi level the density of states, per eV and atom and averaged over about 0.1 eV, is highest (2.28) at the lower end of that range. Within 1.5 eV of the Fermi level it is lowest (0.28) at +0.15 eV."]}, "run_times": {"this_property": ["Our DFT code, r²SCAN single point with density of states (8 atoms, 500 k-points, 3,078-point k-mesh for the density of states, spin-polarised): 62 s on 16 vCPUs (AMD EPYC)."]}}